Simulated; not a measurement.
{"formula": "BaYAuS3", "space_group": "Cmcm", "property": "elastic stiffness", "method": {"name": "r²SCAN, from the stresses under strains of about 1% with the atoms relaxed, at 0 K", "program": "dft", "known_error": "In our tests of r²SCAN on semiconductors and insulators without moments, the bulk modulus was typically 6% from the measured one (167 crystals), and the shear modulus 4%, mostly too high (57)."}, "notes": ["The constants are the independent ones, in Voigt's notation, with x along a and y in the plane of a and b.", "The first three moduli are a polycrystal's, as Hill's means of Reuss's and Voigt's bounds, and they give the sound speeds and the Debye temperature. The hydrostatic bulk modulus is a single crystal's, in the limit of zero pressure. The minimum conductivity is Cahill's estimate of what vibrations alone would carry in the same solid fully disordered, at high temperature, and isn't the crystal's.", "An elastically stable crystal can still have unstable vibrations.", "The values leave out spin–orbit coupling.", "The remaining notes are on the crystal's structure and ground state.", "The gap in r²SCAN is typically 20 to 30% too narrow, by our tests."], "values": {"bulk_modulus_GPa": 54.7, "shear_modulus_GPa": 28.7, "young_modulus_GPa": 73.4, "poisson_ratio": 0.28, "elastically_stable": true, "elastic_constants_GPa": {"C11": 116, "C12": 41.2, "C13": 19.2, "C22": 89.5, "C23": 29.5, "C33": 109, "C44": 15.6, "C55": 25.9, "C66": 37.3}, "density_g_per_cm3": 5.92, "hydrostatic_bulk_modulus_GPa": 54.6, "bulk_modulus_bounds_GPa": [54.6, 54.9], "shear_modulus_bounds_GPa": [26.8, 30.7], "universal_anisotropy_index": 0.74, "bulk_over_shear_modulus": 1.9, "young_moduli_along_x_y_z_GPa": [96.4, 70.0, 98.9], "linear_compressibilities_along_x_y_z_per_TPa": [5.2, 6.65, 6.46], "longitudinal_sound_speed_km_per_s": 3.96, "transverse_sound_speed_km_per_s": 2.2, "mean_sound_speed_km_per_s": 2.45, "debye_temperature_K": 252, "minimum_lattice_thermal_conductivity_W_per_m_K": 0.56}, "structure": {"cell": {"a": 4.102, "b": 13.726, "c": 10.343}, "sites": [["Ba", "4c", 0, 0.2541, 0.25], ["Y", "4a", 0, 0, 0], ["Au", "4c", 0, 0.5402, 0.25], ["S", "4c", 0, 0.9249, 0.25], ["S", "8f", 0, 0.3651, 0.5483]], "relaxed_in": "r²SCAN", "starting_structure": "a calculated one from the Open Quantum Materials Database"}, "ground_state": {"method": "r²SCAN", "program": "dft", "energy_above_hull_meV_per_atom": 72, "magnetic_order": "none"}, "run_times": {"this_property": ["r²SCAN relaxation in a fixed cell for the elastic constants, 7 runs (12 atoms, 80 k-points): from 8 s (4 steps) to 22 s (8 steps) on 16 vCPUs, summing to 93 s."]}}